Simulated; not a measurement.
{"fragment": "H", "formula": "H", "covered_by": "O*, 8 in the cell, or 7.9 a nm²", "face": "Rh(111)", "about": "Part of a network of reactions for the thermal atomic layer deposition of Rh on itself. The slab was cut from the crystal at rev-vdW-DF2's lattice (a = 3.811 Å), and is 6.6 Å thick, with its lowest 50% of atoms held. In rev-vdW-DF2's tests of this slab with Cl, CO and an adatom, a finer k-mesh than the energies' moved an energy of adsorption by up to 0.01 eV (0.6%), a wider cell (where the site was the same) by 0.04 eV (2.1%), and more held layers by 0.06 eV (3.0%), where the percentages are of those energies' mean size. The clean slab has no moment in rev-vdW-DF2, but r²SCAN+rVV10 has a magnetic state that is 3 meV an atom lower, which isn't used.", "method": "Plane-wave PAW DFT in our DFT code. rev-vdW-DF2 made the structures and vibrations, from starts that learned potentials proposed, and r²SCAN+rVV10, optB88-vdW and RPBE are single points on those structures. optB88-vdW is close kin to rev-vdW-DF2, so their agreement shows little. RPBE has no dispersion, so it binds large fragments too weakly, to the slab and to each other. A star marks what is adsorbed. Energies are electronic, with no zero-point energy unless they say so. PET-MAD ran with D3 dispersion. The slab is Rh64, with its lowest 32 atoms held, in a cell of 1.01 nm² by 20 Å, with a dipole correction. Its k-mesh is 2×2 shifted for structures and 3×3 shifted for energies, which are extrapolated from a Gaussian smearing of 0.2 eV. Each energy had a search for lower electronic states. rev-vdW-DF2's also tested for a magnet, and the other methods have spin only where it found one. In a bond or a structure the slab's atoms are marked (s) and the layer's (l), and z is from the slab's highest atom under the layer alone. Atoms count as bonded within 1.22 times the sum of their covalent radii plus 0.1 Å, and hollows of different stacking aren't told apart. Wavenumbers are with the slab held still, so by the reduced mass the stretch of a bond to one of its atoms is too low, by up to about half where that atom is much the lighter. The layer is held still too, so the stretch of a heavy atom's bond to one of its light atoms can be several times too low. The layer's copies are spectators, and whatever the equation names is added to them. Every structure has that same count, which stay whole on the slab but are arranged anew, and its energy is taken against the layer alone, as its own search arranged it, which needn't be the lowest way. What is added can squeeze the spectators into the rest of a small cell, which can cost more than on a wide face at this coverage. Only a metal atom that is added, bare or in a complex, may bond to spectators, and not if one of its ligands is their like. Any other bond to one counts as another species, and so as another step. Whether such a layer would form, or last at a process's temperature, isn't tested here.", "the_layer_alone_in_rev-vdW-DF2": {"copies_by_their_bonds": {"O to 3 Rh": 8}}, "known_errors": ["Against 9 binding energies of H, O and small molecules on Ru, Rh and Ir, derived from measurements, the mean absolute error was 0.33 eV (29% of the mean size) in rev-vdW-DF2, 0.49 (43%) in r²SCAN+rVV10, 0.33 (29%) in optB88-vdW and 0.29 (25%) in RPBE. In rev-vdW-DF2, all of them were too strong. RPBE's error is mostly that of NH₃ and two alkanes, which it binds too weakly or not at all. In rev-vdW-DF2, 7 differences between them of over 0.2 eV (0.61 on average) were 25% off, and 100% had the right sign. So rev-vdW-DF2 missed our pass mark (0.2 eV and 25%, with differences under 50% off and 85% right in sign). Trends between faces are barely tested. No measured case had a halogen, a precursor or a large ligand, or was on Mo or a compound.", "That check is of clean faces. Among spectators only two values were checked, water's binding among O on Ru and CO's barrier to burning among O on Rh (with 0.44 of a layer, against the measured 0.5), and the mean absolute error was 0.18 eV (20% of the mean size) in rev-vdW-DF2, 0.33 (37%) in r²SCAN+rVV10, 0.18 (21%) in optB88-vdW and 0.27 (30%) in RPBE. These are too few for a pass.", "A lower arrangement may exist. A fragment that is no step's reactant has seldom had such a start.", "Of 161 random states and tops on covered faces, a search twice as long from another seed found one lower by over 0.1 eV for 29 (18%), by 1.12 eV at most, and only a higher one for 25. It found one for 1 of the 2 that had none.", "In 14 random cases with no spin in the narrower cells, VASP's r²SCAN+rVV10 gave the saddles' heights over their two ends within 0.008 eV of this program's on average (1.0% of their mean size), and 0.04 eV at worst."], "search": "The learned potential PET-MAD relaxed 56 starts, and then 32 changes to the lowest. Another learned potential relaxed the lowest again. DFT relaxed 5 of the proposed structures.", "reaction": "0.5 H2(g) → H*", "its_energy_eV": {"covered": {"rev-vdW-DF2": -0.2, "r²SCAN+rVV10": -0.32, "optB88-vdW": -0.13, "RPBE": -0.03, "range": "0.29 eV, 171% of their mean size (0.19 eV without RPBE)", "signs": "too near zero to tell"}, "clean": {"rev-vdW-DF2": -0.52, "r²SCAN+rVV10": -0.64, "optB88-vdW": -0.46, "RPBE": -0.37}}, "rise_from_the_clean_face_eV": {"rev-vdW-DF2": 0.32, "r²SCAN+rVV10": 0.32, "optB88-vdW": 0.33, "RPBE": 0.34, "range": "0.02 eV, 6% of their mean size (0.01 eV without RPBE)", "signs": "agree"}, "in_rev-vdW-DF2": {"bonded": "H to 3 Rh", "bonded_on_the_clean_face": "H to 3 Rh", "bonds_to_the_slab_Å": {"H1–Rh(s)": [1.81, 1.83, 1.84]}, "bader_charge_e": -0.1, "work_function_eV": {"the_layer_alone": 6.42, "with_it": 6.4}, "wavenumbers_cm-1": "738 861 1161", "to_the_nearest_spectators_Å": ["H1–O(l) 2.69", "H1–O(l) 2.69", "H1–O(l) 2.83"], "structure_Å": "H1 0.00 0.00 0.91; Rh(s) -0.01 -1.58 0.02; Rh(s) -1.38 0.76 -0.04; Rh(s) 1.36 0.76 -0.04; O(l) -1.36 2.31 1.19; O(l) 1.36 2.31 1.20; O(l) -1.37 -2.46 1.20"}, "run_times": ["a search for a fragment's layers with the learned potential PET-MAD (84 atoms): 712 s on 16 vCPUs (AMD EPYC).", "anneals by molecular dynamics, and relaxations with a learned potential, and not DFT (72 atoms): 113 s on one shared H100.", "relaxations with a learned potential, and not DFT, 2 runs (72 to 73 atoms): 1 s each on one shared H100.", "rev-vdW-DF2 relaxation of a slab in our DFT code, 10 runs (72 to 73 atoms): 29 to 61 s each on 16 vCPUs (AMD EPYC, Intel Xeon).", "rev-vdW-DF2 single point on a slab in our DFT code, with a search for lower electronic states, 4 runs (72 to 73 atoms): 21 to 301 s each on 16 vCPUs (AMD EPYC).", "a search for a fragment's poses with the learned potential PET-MAD (65 atoms): 43 s on 16 vCPUs (AMD EPYC).", "a search for a fragment's poses among spectators with the learned potential PET-MAD (73 atoms): 72 s on 16 vCPUs (AMD EPYC).", "r²SCAN+rVV10 single point on a slab in our DFT code, with a search for lower electronic states, 2 runs (72 to 73 atoms): 88 to 101 s each on 16 vCPUs (AMD EPYC).", "optB88-vdW single point on a slab in our DFT code, with a search for lower electronic states, 2 runs (72 to 73 atoms): 34 to 36 s each on 16 vCPUs (AMD EPYC).", "RPBE single point on a slab in our DFT code, with a search for lower electronic states, 2 runs (72 to 73 atoms): 28 to 40 s each on 16 vCPUs (AMD EPYC).", "rev-vdW-DF2 force constants of an adsorbate by finite differences in our DFT code (73 atoms): 71 s on 16 vCPUs (AMD EPYC)."]}